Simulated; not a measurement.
{"formula": "Ti6ZnGa2", "space_group": "C2/m", "property": "plasma frequency and Fermi velocity", "method": {"name": "r²SCAN", "program": "The DFT code and BoltzTraP2 26.3.1", "known_error": "In our tests on 28 metals, its plasma frequencies missed the measured ones by 13% in the median and were mostly too high, most of all in the magnets Fe and FeSn, at 1.7 and 2.6 times the measured."}, "notes": ["BoltzTraP2 interpolated the bands from 414 irreducible k-points. The sums over the Fermi surface are at 300 K, without spin–orbit coupling. The plasma frequency is Drude's, unscreened. All electrons are taken to have one mean free path λ, which isn't calculated. Correlations that make electrons heavier are left out."], "values": {"plasma_frequency_eV": 2.75, "rms_fermi_velocity_1e5_m_per_s": 2.56, "resistivity_times_mean_free_path_1e-16_ohm_m2": 17.9, "lowest_plasma_frequency_eV": 1.48, "highest_plasma_frequency_eV": 3.96, "resistivity_times_mean_free_path_along_best_axis_1e-16_ohm_m2": 9.3, "resistivity_times_mean_free_path_along_worst_axis_1e-16_ohm_m2": 49.5}, "structure": {"cell": {"a": 13.29, "b": 3.006, "c": 7.469, "beta": 99.78}, "sites": [["Ti", "4i", 0.1581, 0, 0.606], ["Ti", "4i", 0.3372, 0, 0.0572], ["Ti", "4i", 0.4817, 0, 0.6767], ["Zn", "2a", 0, 0, 0], ["Ga", "4i", 0.1777, 0, 0.2499]], "relaxed_in": "r²SCAN", "starting_structure": "a calculated one from the Alexandria database"}, "ground_state": {"method": "r²SCAN", "program": "dft", "energy_above_hull_meV_per_atom": 77, "magnetic_order": "none"}, "notes_on_the_results": {"notes": ["The plasma frequency is 3.96 eV along b, 2.19 at 16° from c and 1.48 at 16° from the normal to the bc plane, with a root mean square of 2.75. On their own k-mesh, these sums have 0.72 states per eV and atom at the Fermi level.", "The resistivity times λ is 9.30 × 10⁻¹⁶ Ω m² along b, 25.0 at 16° from c and 49.5 at 16° from the normal to the bc plane, with a harmonic mean of 17.9."]}, "run_times": {"this_property": ["r²SCAN single point with band energies, 3 runs (9 atoms, 360 k-points): from 9 s (bands at 148 k-points) to 13 s (bands at 414 k-points) on 16 vCPUs (AMD EPYC), summing to 34 s.", "BoltzTraP2, band interpolation and Boltzmann transport, 2 runs (9 atoms, 8 bands): 3 s (148 irreducible k-points) and 4 s (414 irreducible k-points) on 4 vCPUs (Intel Xeon).", "Together these used 9.5 vCPU-minutes."]}}